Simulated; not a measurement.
{"material": "amorphous NbTaO₅ on 4H-SiC", "family": "amorphous insulators on GaN and silicon carbide", "design": {"channel": "4H-SiC", "host": "Nb", "guest": "Ta", "share": 0.5, "nitrogen": 0}, "what": "one cell of amorphous NbTaO₅", "formula": "Nb14Ta14O70", "method": "Quenched from the melt with the learned potential PET-MAD, which also gave the vibrations, and relaxed with its cell in r²SCAN (our DFT code). The gap with vibrations is from one snapshot, so its difference from the gap at rest is noisy. A gap is at Γ. It passes over one filled level for every 20 anions, and up to as many empty ones that are spread over fewer than ten atoms. The number of empty levels that are passed over is 1 in r²SCAN, 0 in HSE06, and in dielectric-dependent PBE0 0 at rest and 1 in the snapshot. So those four gaps may not all end on the same level. With no empty level passed over in each, and the same filled ones, the gaps would be 3.57, 4.61, 5.54 and 4.89 eV. Our DFT code is version 0.2.0, and VASP is version 6.6.1, in our patched build r10. PET-MAD gives forces in two ways, as the gradient of its energy and by a quicker direct prediction, which needn't agree with it. This cell was quenched with the gradient, and the glasses in the method's own check against measurements with the direct forces. The optical permittivity is from r²SCAN in VASP.", "check_against_measurements": {"summary": "Barriers for holes were compared with 18 photoemission values from three groups, mostly of simple oxides on GaN. A change of insulator within one group's values was 0.63 eV off, against 1.03 eV for predicting no change, but among the metal oxides alone it was hardly better than predicting no change. Barriers for electrons failed the same check (1.6 eV off, no better than no change), and oxynitrides, the interface's own dipole and the other properties are unchecked.", "properties": {"barrier for holes": {"bar": "missed, with an error in a change of 0.63 eV, where 0.5 was allowed and predicting no change gives 1.03", "least_change_taken_as_resolved": "0.65 eV"}}, "failed": {"barrier for electrons": "an error in a change of 1.63 eV, against a bar of 0.50 and 1.60 for predicting no change"}}, "known_limit": "Against 12 measured cases on GaN and SiC, ten of this method's conduction edges were within about 0.8 eV, as often high as low. MgO's was about 3 eV too low, and that of an oxide of Al and Ti 1.5 eV too high. So a change in the barrier for electrons between insulators was no better than predicting none.", "caveats": ["By our own rule, a cell is partly crystallised if its cations' strongest Bragg peak is over half a perfect crystal's. Glassy ones have 0.15 to 0.4 of it, and some lie between.", "The hybrid's gaps of these glasses can miss those of real films by about 2 eV either way. Silica's is 9.9 eV against a measured 8.9 (Afanas'ev and Stesmans, 2000), and MgO's barriers on GaN are 2.3 eV for holes and 0.1 for electrons, against a measured 1.2 and 2.8 (Supardan and colleagues, 2019)."], "quench_ps": 13.8, "partly_crystallised": false, "density_g_cm3": 4.991, "optical_permittivity_zz": 3.734, "gap_ev": {"r2scan": 3.807, "hse06": 4.606, "dielectric_dependent_pbe0": 5.536, "dielectric_dependent_pbe0_with_vibrations": null}, "cations": {"Nb": {"anions_around": 5.143, "median_bond_angstrom": 1.926}, "Ta": {"anions_around": 5.5, "median_bond_angstrom": 1.948}}, "largest_force_left_ev_angstrom": 0.02, "structure_from_learned_potential": {"lattice_angstrom": [[11.821, 0.0, 0.0], [0.0, 11.821, 0.0], [0.0, 0.0, 11.821]], "sites_fractional": [["O", 0.3075, 0.628, 0.2417], ["Nb", 0.5651, 0.3647, 0.1166], ["Ta", 0.9086, 0.186, 0.8048], ["Nb", 0.9144, 0.6405, 0.3873], ["O", 0.5453, 0.867, 0.7147], ["O", 0.3019, 0.1067, 0.0054], ["O", 0.1795, 0.551, 0.016], ["Nb", 0.1772, 0.0166, 0.0665], ["Nb", 0.2692, 0.808, 0.9343], ["O", 0.4485, 0.3334, 0.4245], ["O", 0.8163, 0.3057, 0.4599], ["O", 0.9995, 0.7123, 0.8447], ["Ta", 0.5792, 0.9278, 0.1929], ["Ta", 0.632, 0.461, 0.7006], ["O", 0.0431, 0.9948, 0.435], ["O", 0.8628, 0.2375, 0.6519], ["O", 0.1429, 0.9154, 0.9308], ["O", 0.2762, 0.3366, 0.612], ["Ta", 0.6113, 0.2105, 0.777], ["O", 0.416, 0.9259, 0.251], ["Ta", 0.1519, 0.3321, 0.7184], ["Nb", 0.6731, 0.782, 0.7125], ["O", 0.5247, 0.76, 0.2009], ["O", 0.6639, 0.8169, 0.8791], ["O", 0.2657, 0.8682, 0.0962], ["O", 0.6074, 0.3893, 0.8313], ["O", 0.1792, 0.0364, 0.2299], ["O", 0.3792, 0.8817, 0.8551], ["O", 0.4356, 0.2935, 0.1993], ["Ta", 0.8907, 0.3876, 0.5702], ["O", 0.9568, 0.2696, 0.93], ["O", 0.6223, 0.1762, 0.4317], ["Ta", 0.8752, 0.8466, 0.1231], ["O", 0.0596, 0.8904, 0.687], ["O", 0.5151, 0.9217, 0.0406], ["O", 0.3913, 0.5245, 0.869], ["Nb", 0.5419, 0.9173, 0.8819], ["O", 0.2066, 0.693, 0.8547], ["O", 0.1652, 0.7273, 0.5166], ["O", 0.3176, 0.3642, 0.0217], ["O", 0.6418, 0.6269, 0.7157], ["Ta", 0.5092, 0.2077, 0.3105], ["O", 0.4838, 0.5006, 0.1015], ["O", 0.5246, 0.2629, 0.0002], ["O", 0.8772, 0.692, 0.1325], ["Nb", 0.357, 0.9601, 0.4084], ["O", 0.7818, 0.7205, 0.3634], ["O", 0.2337, 0.9457, 0.5187], ["Nb", 0.7371, 0.1676, 0.5324], ["O", 0.7541, 0.2166, 0.847], ["O", 0.9459, 0.5382, 0.9805], ["O", 0.8984, 0.8742, 0.9704], ["O", 0.0461, 0.3722, 0.5891], ["O", 0.0723, 0.6398, 0.3254], ["O", 0.9318, 0.3762, 0.1395], ["O", 0.3915, 0.1156, 0.3772], ["O", 0.7153, 0.4639, 0.085], ["O", 0.9694, 0.1558, 0.2469], ["Nb", 0.0766, 0.5808, 0.9], ["O", 0.0298, 0.9163, 0.1433], ["O", 0.7926, 0.4567, 0.6777], ["O", 0.6316, 0.3066, 0.6357], ["O", 0.6569, 0.91, 0.3399], ["O", 0.5647, 0.0855, 0.2168], ["Ta", 0.9577, 0.8669, 0.8199], ["Ta", 0.2187, 0.6571, 0.3784], ["Ta", 0.7823, 0.8763, 0.4269], ["O", 0.0642, 0.1184, 0.0433], ["O", 0.8079, 0.0327, 0.4849], ["Nb", 0.0937, 0.8715, 0.5367], ["O", 0.6358, 0.3105, 0.2455], ["O", 0.8323, 0.8295, 0.7404], ["Nb", 0.3709, 0.7705, 0.1907], ["O", 0.4502, 0.2224, 0.7998], ["Nb", 0.8567, 0.5146, 0.1183], ["O", 0.7141, 0.8186, 0.5586], ["Nb", 0.9353, 0.2222, 0.0896], ["O", 0.2898, 0.5326, 0.4549], ["O", 0.9505, 0.7963, 0.4698], ["Ta", 0.3481, 0.5265, 0.0092], ["O", 0.4919, 0.4858, 0.6121], ["O", 0.4665, 0.9122, 0.4879], ["O", 0.8697, 0.5324, 0.2793], ["O", 0.362, 0.6996, 0.0324], ["O", 0.6639, 0.1059, 0.6612], ["O", 0.0611, 0.2077, 0.7362], ["O", 0.278, 0.8056, 0.3414], ["O", 0.907, 0.5421, 0.5063], ["O", 0.2458, 0.2795, 0.8356], ["O", 0.8048, 0.1604, 0.0786], ["Ta", 0.0237, 0.0152, 0.2804], ["Ta", 0.3657, 0.2393, 0.9387], ["Nb", 0.3792, 0.4203, 0.5258], ["O", 0.5857, 0.062, 0.8587], ["O", 0.9265, 0.0332, 0.8189], ["O", 0.0994, 0.4679, 0.7903], ["O", 0.8838, 0.9166, 0.2848], ["O", 0.7245, 0.8947, 0.1249]]}, "structure_after_r2scan": {"lattice_angstrom": [[12.065, -0.137, 0.257], [-0.137, 11.297, -0.16], [0.257, -0.16, 12.102]], "sites_fractional": [["O", 0.287, 0.6125, 0.2218], ["Nb", 0.5537, 0.384, 0.1325], ["Ta", 0.8972, 0.176, 0.7993], ["Nb", 0.9202, 0.637, 0.376], ["O", 0.5483, 0.8943, 0.7158], ["O", 0.3247, 0.1286, 0.0075], ["O", 0.1579, 0.5545, 0.0338], ["Nb", 0.2056, 0.0404, 0.0691], ["Nb", 0.2786, 0.8071, 0.9445], ["O", 0.4568, 0.3365, 0.4329], ["O", 0.8247, 0.3099, 0.4706], ["O", 0.0073, 0.6955, 0.8188], ["Ta", 0.5857, 0.9204, 0.1873], ["Ta", 0.6265, 0.4706, 0.6916], ["O", 0.0468, 0.0044, 0.4261], ["O", 0.8614, 0.2439, 0.6582], ["O", 0.1755, 0.9348, 0.9429], ["O", 0.2667, 0.3226, 0.6106], ["Ta", 0.6148, 0.2196, 0.7811], ["O", 0.4226, 0.9259, 0.2511], ["Ta", 0.1475, 0.3161, 0.7221], ["Nb", 0.667, 0.799, 0.6934], ["O", 0.5217, 0.7484, 0.195], ["O", 0.6696, 0.8301, 0.8621], ["O", 0.2801, 0.8766, 0.1021], ["O", 0.6108, 0.4075, 0.825], ["O", 0.1853, 0.0508, 0.2312], ["O", 0.3945, 0.8653, 0.8603], ["O", 0.4389, 0.2853, 0.2127], ["Ta", 0.8937, 0.3979, 0.5817], ["O", 0.9581, 0.2453, 0.9248], ["O", 0.6292, 0.1759, 0.4351], ["Ta", 0.883, 0.8663, 0.1075], ["O", 0.0472, 0.8917, 0.6738], ["O", 0.5225, 0.9161, 0.0412], ["O", 0.3689, 0.4594, 0.9243], ["Nb", 0.5475, 0.9238, 0.8842], ["O", 0.2029, 0.6901, 0.8707], ["O", 0.1551, 0.7262, 0.5007], ["O", 0.2783, 0.3485, 0.0785], ["O", 0.618, 0.6431, 0.6892], ["Ta", 0.524, 0.2098, 0.3141], ["O", 0.4565, 0.5076, 0.1351], ["O", 0.5168, 0.2975, 0.0063], ["O", 0.8794, 0.706, 0.1323], ["Nb", 0.3647, 0.9537, 0.4098], ["O", 0.7843, 0.7127, 0.3648], ["O", 0.2298, 0.9472, 0.5075], ["Nb", 0.737, 0.1726, 0.5332], ["O", 0.7529, 0.2306, 0.8508], ["O", 0.9358, 0.5396, 0.9803], ["O", 0.9149, 0.8586, 0.9537], ["O", 0.0431, 0.3856, 0.6156], ["O", 0.0759, 0.627, 0.3182], ["O", 0.8782, 0.3529, 0.1124], ["O", 0.4097, 0.1128, 0.3906], ["O", 0.6949, 0.4932, 0.095], ["O", 0.9798, 0.1742, 0.2426], ["Nb", 0.0725, 0.5782, 0.9065], ["O", 0.0365, 0.9265, 0.1389], ["O", 0.7878, 0.4802, 0.6719], ["O", 0.6336, 0.3119, 0.6315], ["O", 0.6569, 0.9052, 0.3328], ["O", 0.5794, 0.0855, 0.2166], ["Ta", 0.9441, 0.8454, 0.7967], ["Ta", 0.2169, 0.6439, 0.3732], ["Ta", 0.7823, 0.8801, 0.4076], ["O", 0.0979, 0.1511, 0.0515], ["O", 0.8124, 0.0397, 0.4793], ["Nb", 0.0875, 0.8777, 0.5239], ["O", 0.6343, 0.3268, 0.2533], ["O", 0.8289, 0.7852, 0.723], ["Nb", 0.3726, 0.7669, 0.1851], ["O", 0.456, 0.2379, 0.807], ["Nb", 0.843, 0.5157, 0.1141], ["O", 0.7171, 0.8386, 0.5496], ["Nb", 0.9456, 0.2019, 0.0819], ["O", 0.2917, 0.5272, 0.4516], ["O", 0.9557, 0.7981, 0.4508], ["Ta", 0.3085, 0.5074, 0.0648], ["O", 0.4745, 0.4792, 0.6266], ["O", 0.4624, 0.8934, 0.4869], ["O", 0.8779, 0.5246, 0.2651], ["O", 0.3585, 0.6903, 0.0339], ["O", 0.6681, 0.1081, 0.6674], ["O", 0.0543, 0.1866, 0.7299], ["O", 0.2922, 0.7904, 0.3392], ["O", 0.9193, 0.5408, 0.4942], ["O", 0.2406, 0.2755, 0.8387], ["O", 0.8615, 0.0725, 0.0732], ["Ta", 0.0307, 0.0273, 0.2749], ["Ta", 0.364, 0.2833, 0.9347], ["Nb", 0.3737, 0.416, 0.531], ["O", 0.5865, 0.0798, 0.8722], ["O", 0.8912, 0.0144, 0.7982], ["O", 0.1035, 0.4527, 0.811], ["O", 0.8838, 0.9295, 0.2778], ["O", 0.7268, 0.8885, 0.1195]]}, "notes_on_the_results": {"why_null": "Values of dielectric_dependent_pbe0_with_vibrations that aren't known to be sound are left out."}, "run_times": ["r²SCAN and HSE06 on the channel's crystal in our DFT code (8 atoms): 8 s on 16 vCPUs (Intel Xeon).", "melt and quench of the insulator on the channel with PET-MAD, 10 runs (271 atoms): 747 to 1,619 s each on 16 vCPUs (AMD EPYC, Intel Xeon).", "r²SCAN relaxation of the stack in our DFT code, 10 runs (367 atoms): 195 to 731 s each on 16 vCPUs (AMD EPYC, Intel Xeon).", "melt, quench and vibrations of the glass with PET-MAD, on its energy's gradient, 6 runs (98 atoms): 2,170 to 2,388 s each on 4 vCPUs (Intel Xeon).", "r²SCAN relaxation of the glass in our DFT code, 6 runs (98 atoms): 150 to 991 s each on 16 vCPUs (AMD EPYC, Intel Xeon).", "levels of the glass in our DFT code, once with HSE06 and twice with dielectric-dependent PBE0, 6 runs (98 atoms): 234 to 386 s each on 16 vCPUs (AMD EPYC)."]}